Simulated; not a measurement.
{"formula": "Ba6RhPt2", "space_group": "Pnnm", "property": "relaxed structure and formation energy", "method": {"name": "r²SCAN", "program": "our DFT code", "known_error": "On alloys and other crystals with few anions or none in our tests, it missed measured formation enthalpies by 0.05 eV per atom and volumes by 1.5% on average. Its competing phases and elements may have used any of our builds. Put on one zero, their energies agreed within 0.13 meV per atom in nine of ten, but about one magnetic run in fifty ended in another state."}, "notes": ["A learned potential took the relaxation's first steps, and DFT finished it. No distortion of lower symmetry was looked for, except any that an order of spins or orbitals brings, so the crystal may be unstable against one.", "The values with spin–orbit coupling rest on a further run, with no atom moved. All the others leave it out. In our tests on six compounds, our DFT code and VASP differed by 0.01 eV per atom on average in the coupling's effect on the formation energy.", "The hull is built from a list of measured and predicted phases of these elements, in the same method. Most of those were relaxed by a learned potential and then loosely by DFT, which in a few left the potential's cell as it was.", "In our tests the cohesive energies of 22 transition metals missed by 0.4 eV per atom on average, and a compound carries its elements' errors in proportion.", "The states at the Fermi level are averaged over about 0.1 eV.", "A label such as Ba1 counts that element's sites, in the structure's order.", "The formation energy is relative to bcc Ba, fcc Rh and fcc Pt.", "Our list of phases has no other structure of this formula, so none was compared."], "values": {"formation_energy_eV_per_atom": -0.541, "energy_above_hull_meV_per_atom": 15, "cohesive_energy_eV_per_atom": 3.77, "band_gap_eV": 0.0, "states_at_fermi_level_per_eV_per_atom": 0.6, "unenhanced_sommerfeld_coefficient_mJ_per_K2_per_mol_of_atoms": 1.41, "density_g_per_cm3": 5.62, "volume_Å3_per_atom": 43.26, "magnetic_order": "none", "formation_energy_with_spin_orbit_eV_per_atom": -0.506, "band_gap_with_spin_orbit_eV": 0.0, "states_at_fermi_level_with_spin_orbit_per_eV_per_atom": 0.6, "dimensions_of_bonding": 3, "is_polar": false, "nearest_neighbours_Å": {"Ba–Rh": 3.01, "Ba–Pt": 3.15}, "neighbours": {"Ba1": "1 Rh at 3.01 Å and 2 Pt at 3.16 Å", "Ba2": "1 Rh at 3.10 Å and 2 Pt at 3.15 and 3.16 Å", "Rh": "6 Ba (2 at 3.01 and 4 at 3.10 Å) [octahedron, angles 87 to 93°]", "Pt": "6 Ba (2 at 3.15 and 4 at 3.16 Å) [octahedron, angles 83 to 97°]"}, "lowest_mixture_of_other_formulas": [{"formula": "Ba2Pt", "space_group": "R-3m", "share_of_atoms": 0.667, "formation_energy_eV_per_atom": -0.723, "structure_is_from": "Alexandria"}, {"formula": "Ba3Rh", "space_group": "C2/m", "share_of_atoms": 0.222, "formation_energy_eV_per_atom": -0.224, "structure_is_by_analogy": true}, {"formula": "BaRh", "space_group": "R-3m", "share_of_atoms": 0.111, "formation_energy_eV_per_atom": -0.223, "structure_is_from": "Alexandria"}], "energy_above_that_mixture_meV_per_atom": 15}, "structure": {"cell": {"a": 7.475, "b": 7.839, "c": 13.291}, "sites": [["Ba", "4g", 0.212, 0.3268, 0], ["Ba", "8h", 0.2365, 0.833, 0.1643], ["Rh", "2a", 0, 0, 0], ["Pt", "4f", 0, 0.5, 0.1788]], "relaxed_in": "r²SCAN", "before_relaxation": {"source": "a calculated one from the Alexandria database", "space_group": "Pnnm", "cell": {"a": 7.456, "b": 7.926, "c": 13.451}, "sites": [["Ba", "4g", 0.2183, 0.3286, 0], ["Ba", "8h", 0.2384, 0.8323, 0.1643], ["Rh", "2a", 0, 0, 0], ["Pt", "4f", 0, 0.5, 0.1772]]}}, "notes_on_the_results": {"notes": ["The relaxed crystal is itself among the listed phases, one from Alexandria.", "No lower state came from starting with parallel spins. The first, coarse run had moments, which died in the relaxation."]}, "run_times": {"relaxation_and_ground_state": ["The learned potential PET-MAD, first guess at the structure, which DFT may not use (18 atoms): 12 s on 4 vCPUs (Intel Xeon).", "Our DFT code, r²SCAN single point, 4 runs (18 atoms): from 32 s (48 k-points, light settings) to 96 s (48 k-points, spin-polarised, light settings) on 4 vCPUs (Intel Xeon 6975P-C), summing to 4.1 min.", "Our DFT code, r²SCAN relaxation (18 atoms, 75 k-points, spin-polarised, 5 steps): 83 s on 16 vCPUs (AMD EPYC).", "Our DFT code, r²SCAN relaxation (18 atoms, 120 k-points, 2 steps): 45 s on 4 vCPUs (AMD EPYC 9R45).", "Our DFT code, r²SCAN single point with band energies (18 atoms, 72 k-points, bands at 87 k-points): 2.5 min on 4 vCPUs (Intel Xeon 6975P-C).", "Our DFT code, r²SCAN single point with density of states (18 atoms, 32 k-points, 256-point k-mesh for the density of states): 44 s on 4 vCPUs (AMD EPYC).", "Our DFT code, r²SCAN+SOC single point with density of states (18 atoms, 32 k-points, 256-point k-mesh for the density of states): 82 s on 16 vCPUs (Intel Xeon).", "Together these used 77 vCPU-minutes."]}}